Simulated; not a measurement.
{"formula": "Au2SnSb", "space_group": "Pmmm", "property": "Mössbauer parameters", "of": {"nucleus": "119Sn"}, "method": {"name": "r²SCAN", "program": "dft", "known_error": "In our tests its isomer shifts missed 27 measured ones by 0.12 mm/s on average, and its splittings were typically a quarter off, and too large for tin(II)."}, "notes": ["The parameters are for atoms at rest. Velocities are for the γ ray of 23.87 keV. The splitting has the sign of eQVzz, for the excited level's tabulated quadrupole moment Q of −132 mb (Stone, IAEA, INDC(NDS)-0833, 2021).", "The isomer shift is against CaSnO₃ or SnO₂, from the density at the nucleus by a straight line that is fitted to the measured shifts of 27 sites. How well it ranks similar crystals hasn't been tested.", "Spin–orbit coupling is left out, which can move the gradients at and beside Au, Sn and Sb. In our tests it moved some heavy elements' by next to nothing, and Bi's in Bi₂Se₃ by over half."], "values": {"sites": {"Sn": {"isomer_shift_mm_per_s": 2.46, "quadrupole_splitting_mm_per_s": -0.13, "Vzz_1e21_V_per_m2": 1.52, "asymmetry": 0.37, "Vzz_axis": "along c (towards a neighbouring Au)"}}}, "structure": {"cell": {"a": 3.989, "b": 4.057, "c": 5.712}, "sites": [["Au", "1a", 0, 0, 0], ["Au", "1h", 0.5, 0.5, 0.5], ["Sn", "1c", 0, 0, 0.5], ["Sb", "1f", 0.5, 0.5, 0]], "relaxed_in": "r²SCAN", "starting_structure": "a calculated one from the Alexandria database"}, "ground_state": {"method": "r²SCAN", "program": "dft", "energy_above_hull_meV_per_atom": 30, "magnetic_order": "none"}, "notes_on_the_results": {"notes": ["At Sn, a coarser mesh of k-points changes the quadrupole splitting by 0.02 mm/s.", "By Löwdin's projections, Sn's valence shell holds 1.75 s and 2.58 p electrons, of which the p orbital along the axis of Vzz holds 0.85 electrons, and the two across it 0.86 each on average. These counts move charge from anions to cations, so they compare only between sites with like neighbours, and to about 0.03 electron. In our tests an imbalance of under 0.2 electron followed the gradient poorly. In a few test crystals an s electron was worth about +3.6 mm/s of shift, and a p electron −0.4.", "The remaining notes are on the crystal's structure and ground state.", "The crystal's structure is within 0.1 Å of space group P4/mmm.", "The crystal's relaxation began in space group Pm with 4 atoms in the primitive cell, and ended within 0.03 Å of the higher symmetry of space group Pmmm."]}, "run_times": {"this_property": ["r²SCAN single point with electric field gradients, 2 runs (4 atoms): 46 s (4,160 k-points) and 93 s (10,640 k-points) on 16 vCPUs (Intel Xeon).", "r²SCAN single point (4 atoms, 2,340 k-points): 42 s on 16 vCPUs (Intel Xeon).", "Together these used 48 vCPU-minutes."]}}